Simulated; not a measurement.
{"formula": "NH3", "space_group": "P2_13", "property": "dielectric response", "method": {"name": "r²SCAN perturbation theory for the field, and r²SCAN+rVV10 finite displacements for the vibrations, at 0 K", "program": "dft", "known_error": "In our tests against measurements, in r²SCAN, electronic permittivities of main-group and closed-shell compounds were typically 4% too high (65 crystals), and static ones under 20 were 4% off (85, mostly measured at room temperature), but no tested crystal was molecular or hydrogen-bonded."}, "notes": ["Harmonic stretches of bonds to H lie several per cent above the real ones.", "Any group that turns in the real crystal, and would add to the static permittivity, is held here in one orientation.", "The indices and the reflectance, at normal incidence, hold well below the gap and above the vibrations, and the polarisability is by Clausius and Mossotti's relation.", "Tensors have x along a and y in the plane of a and b, and a Born tensor is that of the atom at its site's listed position, with a row for each direction of the field.", "The listed frequencies are harmonic, at Γ and transverse, with each degenerate set given once. Stability away from Γ wasn't calculated.", "The static permittivity is for a cell that keeps its shape, so it leaves out any part from a piezoelectric strain.", "The remaining notes are on the crystal's structure and ground state.", "One of its competing phases is an azide, and r²SCAN makes azides too stable beside N₂. So an azide can seem stable though the real one would release energy by giving off N₂.", "In a crystal of molecules, the gap in r²SCAN+rVV10 was typically 35 to 45% narrower than by G₀W₀ in our tests."], "structure": {"cell": {"a": 4.889}, "sites": [["N", "4a", 0.0338, 0.0338, 0.0338], ["H", "12b", 0.0218, 0.3595, 0.3664]], "relaxed_in": "r²SCAN+rVV10", "starting_structure": "a calculated one from the Materials Project"}, "values": {"static_permittivity": 3.4, "electronic_permittivity": 2.29, "ionic_permittivity": 1.11, "refractive_index": 1.51, "principal_refractive_indices": [1.512, 1.512, 1.512], "birefringence": 0.0, "reflectance_below_the_gap": 0.042, "electronic_polarisability_Å3_per_formula_unit": 2.09, "static_permittivity_tensor": [[3.4, 0, 0], [0, 3.4, 0], [0, 0, 3.4]], "electronic_permittivity_tensor": [[2.29, 0, 0], [0, 2.29, 0], [0, 0, 2.29]], "born_charges_e": [{"site": "N", "mean": -0.88, "tensor": [[-0.88, -0.01, 0], [0, -0.88, -0.01], [-0.01, 0, -0.88]]}, {"site": "H", "mean": 0.29, "tensor": [[0.19, -0.01, -0.01], [0.01, 0.26, 0.16], [0.04, 0.09, 0.43]]}], "infrared_active_frequencies_cm-1": [172, 221, 325, 435, 635, 1103, 1662, 1715, 3370, 3484, 3504], "permittivity_that_each_adds": [0.03, 0.02, 0.01, 0.91, 0.02, 0.1, 0.01, 0.0, 0.0, 0.01, 0.02], "other_optical_frequencies_cm-1": [128, 132, 363, 404, 1119, 1639, 3360, 3486], "highest_polar_longitudinal_frequency_cm-1": 3519}, "measured": ["Measured on NH3 (P213): refractive index 1.438 (film, at 670 nm, 95 K, two-angle laser interferometry).", "Measured: static permittivity 4.01 (solid, 183 K)."], "ground_state": {"method": "r²SCAN+rVV10", "program": "dft", "energy_above_hull_meV_per_atom": 0, "magnetic_order": "none"}, "notes_on_the_results": {"notes": ["Of the 1.11 that the ions add to the mean permittivity, 0.91 comes from the vibration at 435 cm⁻¹ (kinetic energy 98% H) and 0.10 from that at 1103 cm⁻¹ (87% H and 13% N). The polar vibrations' mean frequency, weighted by what each adds and taken over inverse squares, is 463 cm⁻¹. That leaves out those under 435 cm⁻¹, which together add only 0.05.", "The lowest optical vibration's kinetic energy is 74% N and 26% H, and the highest one's 92% H."]}, "run_times": {"this_property": ["r²SCAN+rVV10 finite-difference Γ-point phonons with their ground state (16 atoms, 5×5×5 k-mesh): 41 s on 16 vCPUs (AMD EPYC).", "r²SCAN DFPT permittivity and Born charges with their ground state (16 atoms, 5×5×5 k-mesh): 9 s on 16 vCPUs (AMD EPYC).", "Together these used 13 vCPU-minutes."]}}